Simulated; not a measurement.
{"material": "amorphous SiO₂/largely crystalline HfO₂ with an oxide layer of 50% Ba and 50% Te", "family": "dipole layers between amorphous silica and largely crystalline hafnia", "design": {"dopant": "Te", "codopant": "Ba", "share": 50}, "added_cations_1e14_per_cm2": {"Ba": 3.63, "Te": 3.63}, "method": "Learned potentials made this structure. NEP89 quenched the two films, and PET-MAD relaxed them, and then, with every mass set to 25 u, melted the middle of the stack at 5000 K, held it at 3200 K for 4.5 ps, cooled it to 1400 K in 9 ps and then to 100 K, and relaxed it. r²SCAN at 500 eV (PAW, Γ point, dipole correction) then relaxed it for up to 12 steps, towards 0.12 eV/Å. Atoms tagged 0 stayed where the potentials put them, and those tagged 2 moved as one body. The undoped stacks' and crystalline oxides' values were calculated beforehand in the DFT code, with the same PAW files. A threshold shift is the vacuum step of a blank, which is the same stack with a layer of HfO₂, less this stack's.", "check_against_measurements": "This method missed its check: for six elements, differences between mean shifts were 0.32 V off, where 0.25 was allowed and predicting no change gives 0.44. That supports a large change's direction, and not its size. The other quantities are unchecked. No measured shift was compared for Ba. No measured shift was compared for Te.", "limits": "There is no silicon channel, gate metal or fixed charge, and the layer was put at the interface by hand. The potentials have no explicit long-range electrostatics. PET-MAD's energies favour large dipoles more than r²SCAN's do, so it probably exaggerates differences between layers. The slab's free faces can set its gap. The melt's height is fixed by an assumed volume for each oxide, which the added thickness mostly repeats.", "note": "This is one small glass. Its step scatters from glass to glass by 0.6 to 1.2 V, depending on the layer, so only the mean of many is a prediction. A state's shares are as the DFT code divides it among the atoms, and another division would give other shares.", "zero_of_the_shifts": "The blank only adds HfO₂ to HfO₂, which should shift nothing, yet its vacuum step lies 0.26 ± 0.05 V from that of the stack with no layer, for an unknown cause. So the zero of these shifts is unsure by about that much, and those from the blank were mostly more negative than the measured ones.", "threshold_shift_of_all_cells_V": {"mean": -1.042, "standard_error": 0.08, "cells": 127, "mean_from_the_stack_with_no_layer": -0.766}, "r2SCAN": {"vacuum_step_hafnia_less_silica_eV": -0.034, "slab_gap_eV": 3.787, "highest_filled_state_shares": {"O": 0.95, "Si": 0.0, "Hf": 0.05, "Ba": 0.0, "Te": 0.0}, "lowest_empty_state_shares": {"O": 0.49, "Si": 0.05, "Hf": 0.01, "Ba": 0.05, "Te": 0.4}, "threshold_shift_V": -1.872, "largest_force_left_eV_per_angstrom": 0.117, "dopants": {"Ba": {"effective_coordination_number": 5.38, "oxygen_bond_angstrom": 2.695, "share_of_its_oxygens_on_Si": 0.3, "share_of_its_oxygens_on_Hf": 0.5}, "Te": {"effective_coordination_number": 3.0, "oxygen_bond_angstrom": 1.903, "share_of_its_oxygens_on_Si": 0.31, "share_of_its_oxygens_on_Hf": 0.31}}, "Si_O_Si_bridges": 45, "oxygens_on_one_Si": 6, "O_O_bonds": 0}, "structure_from_the_learned_potentials": {"cell_angstrom": [10.5, 10.5, 30.0], "elements": "O O O O O Si O Si O O O O Si O Si O Si O Si O O O O Si O Si Si Si O Si O O O Si O Si Si O Si Si O O Si O O Si O Si O O O O O O O Si Si O O O O Si O O O O O O Si O O Si O Hf O O O O Hf Hf O O Hf O O Hf O O Hf O Hf O O O O O Hf O Hf O O O O O O O Hf O O O Hf Hf Hf O O Hf O Hf Hf O O O Hf Hf Hf O O O O O O Hf Hf Hf O O Hf O O O O O O Hf Ba Te O O O O O Te O O O Ba O O Ba Te Ba Te O O", "tags": "00010111010101100110000000010110111000000010110111001100010111111011110112222121121122112121222212112222122121122112121222111122211211121111121211111111111111111111", "positions_angstrom": [[1.98, 3.914, 8.002], [7.871, 2.614, 8.119], [5.545, 5.747, 6.623], [4.789, 8.029, 10.422], [4.013, 0.08, 6.043], [1.036, 3.73, 13.524], [3.353, 5.345, 10.337], [1.968, 5.547, 11.154], [9.98, 6.447, 5.242], [1.938, 3.013, 14.721], [4.756, 4.007, 8.391], [9.023, 9.038, 14.693], [0.583, 4.335, 8.731], [7.114, 9.001, 10.248], [2.099, 8.162, 12.673], [0.914, 9.46, 8.981], [7.845, 2.907, 6.504], [1.957, 4.675, 12.523], [1.96, 0.132, 9.58], [8.814, 4.104, 5.983], [8.344, 1.584, 5.669], [6.611, 7.559, 8.301], [1.002, 4.284, 5.588], [5.262, 9.753, 6.659], [1.362, 9.98, 6.467], [8.335, 0.04, 6.191], [10.143, 5.045, 6.082], [10.348, 1.379, 11.622], [5.351, 8.254, 6.036], [7.67, 7.992, 11.393], [10.137, 0.178, 12.711], [2.798, 0.661, 8.295], [10.469, 4.676, 14.264], [9.824, 9.201, 13.334], [1.018, 1.042, 10.542], [9.176, 7.733, 5.88], [5.084, 4.227, 6.822], [10.095, 8.07, 7.177], [2.203, 3.553, 6.413], [0.196, 9.522, 7.532], [6.27, 3.27, 6.254], [4.989, 9.603, 8.246], [3.589, 0.155, 12.075], [9.394, 0.018, 7.446], [8.985, 1.663, 10.706], [4.665, 4.497, 9.927], [2.123, 1.965, 6.108], [4.939, 8.239, 12.048], [3.611, 2.467, 19.128], [4.97, 9.831, 12.374], [6.756, 10.362, 6.531], [8.835, 9.25, 5.262], [3.68, 7.604, 12.891], [8.981, 8.507, 12.127], [10.26, 2.956, 8.904], [2.582, 0.539, 6.696], [6.294, 7.138, 6.753], [3.272, 10.399, 10.507], [7.734, 7.048, 6.072], [5.95, 5.444, 10.17], [8.254, 4.098, 10.114], [7.315, 5.078, 10.944], [8.126, 6.485, 11.017], [1.69, 7.14, 11.467], [0.296, 2.651, 12.521], [10.331, 5.324, 7.684], [4.805, 3.233, 10.948], [0.794, 5.059, 10.151], [8.779, 2.737, 9.467], [3.762, 1.605, 12.728], [3.7, 4.014, 6.005], [5.819, 8.599, 9.275], [3.49, 8.644, 16.004], [1.777, 7.396, 23.231], [5.274, 0.713, 24.758], [0.026, 1.026, 22.932], [5.273, 3.52, 24.696], [7.012, 5.193, 18.983], [8.778, 2.146, 23.226], [5.213, 1.127, 19.597], [4.407, 1.75, 16.107], [1.774, 0.713, 24.753], [3.494, 3.832, 20.593], [1.772, 1.19, 17.087], [5.278, 8.773, 24.704], [5.278, 7.397, 23.235], [3.542, 7.703, 19.207], [8.76, 10.147, 20.587], [3.528, 10.062, 24.33], [1.783, 7.664, 21.072], [0.028, 10.064, 24.328], [0.213, 10.314, 18.983], [3.526, 1.028, 22.938], [8.777, 5.961, 24.756], [5.272, 5.96, 24.758], [7.031, 8.805, 22.753], [1.814, 1.138, 19.297], [0.026, 6.28, 22.936], [8.786, 0.998, 19.018], [7.022, 4.448, 12.4], [1.775, 5.96, 24.751], [3.526, 6.28, 22.936], [1.773, 3.52, 24.691], [7.026, 6.281, 22.943], [3.577, 10.464, 19.094], [3.52, 3.55, 22.741], [0.024, 4.809, 24.32], [6.912, 2.407, 19.032], [0.026, 8.8, 22.75], [5.095, 6.502, 17.152], [10.437, 3.668, 20.565], [3.522, 4.81, 24.322], [5.275, 2.146, 23.229], [8.732, 2.43, 21.05], [1.753, 2.402, 21.006], [7.028, 10.063, 24.334], [5.296, 2.427, 21.133], [1.775, 2.145, 23.222], [6.997, 9.05, 20.602], [1.78, 8.771, 24.7], [8.775, 3.522, 24.695], [0.021, 3.551, 22.737], [1.886, 6.461, 19.355], [3.513, 9.094, 20.66], [8.72, 6.417, 19.404], [5.261, 10.196, 21.039], [7.024, 3.554, 22.743], [7.027, 1.031, 22.944], [8.778, 8.772, 24.708], [10.251, 5.012, 18.774], [1.789, 10.206, 20.866], [7.025, 4.811, 24.327], [7.052, 3.766, 20.594], [0.057, 9.052, 20.609], [8.735, 7.649, 21.064], [8.781, 0.714, 24.755], [5.271, 6.398, 19.382], [3.57, 5.207, 19.051], [5.345, 7.645, 21.047], [4.95, 3.879, 14.063], [5.293, 4.914, 20.825], [3.535, 8.804, 22.748], [7.076, 7.72, 19.015], [8.778, 7.399, 23.236], [6.759, 9.399, 16.632], [10.148, 4.696, 16.762], [6.715, 10.371, 18.99], [0.026, 7.591, 19.153], [8.69, 0.261, 17.253], [8.785, 4.967, 20.815], [6.432, 7.728, 12.487], [3.487, 6.809, 16.126], [10.464, 2.324, 19.056], [2.358, 9.774, 12.703], [8.466, 3.981, 16.392], [0.319, 9.035, 16.731], [0.709, 8.24, 13.576], [1.647, 4.909, 20.654], [8.455, 6.07, 14.13], [5.54, 2.818, 12.715], [5.939, 3.752, 16.824], [2.723, 1.338, 15.466], [1.932, 6.622, 17.244], [9.427, 6.462, 16.673]]}, "structure_after_r2SCAN": {"cell_angstrom": [10.5, 10.5, 30.0], "elements": "O O O O O Si O Si O O O O Si O Si O Si O Si O O O O Si O Si Si Si O Si O O O Si O Si Si O Si Si O O Si O O Si O Si O O O O O O O Si Si O O O O Si O O O O O O Si O O Si O Hf O O O O Hf Hf O O Hf O O Hf O O Hf O Hf O O O O O Hf O Hf O O O O O O O Hf O O O Hf Hf Hf O O Hf O Hf Hf O O O Hf Hf Hf O O O O O O Hf Hf Hf O O Hf O O O O O O Hf Ba Te O O O O O Te O O O Ba O O Ba Te Ba Te O O", "tags": "00010111010101100110000000010110111000000010110111001100010111111011110112222121121122112121222212112222122121122112121222111122211211121111121211111111111111111111", "positions_angstrom": [[1.98, 3.914, 8.002], [7.871, 2.614, 8.119], [5.545, 5.747, 6.623], [4.767, 8.023, 10.393], [4.013, 0.08, 6.043], [0.909, 3.816, 13.431], [3.33, 5.367, 10.309], [1.943, 5.599, 11.119], [9.98, 6.447, 5.242], [1.796, 3.088, 14.617], [4.756, 4.007, 8.391], [8.828, 8.974, 14.431], [0.583, 4.335, 8.731], [7.075, 9.051, 10.198], [2.073, 8.197, 12.63], [0.914, 9.46, 8.981], [7.845, 2.907, 6.504], [1.898, 4.748, 12.489], [1.952, 0.131, 9.575], [8.814, 4.104, 5.983], [8.344, 1.584, 5.669], [6.611, 7.559, 8.301], [1.002, 4.284, 5.588], [5.262, 9.753, 6.659], [1.362, 9.98, 6.467], [8.335, 0.04, 6.191], [10.143, 5.045, 6.082], [10.322, 1.396, 11.578], [5.351, 8.254, 6.036], [7.664, 8.023, 11.31], [10.122, 0.217, 12.685], [2.798, 0.661, 8.295], [10.303, 4.756, 14.11], [9.768, 9.198, 13.178], [1.014, 1.052, 10.52], [9.176, 7.733, 5.88], [5.084, 4.227, 6.822], [10.095, 8.07, 7.177], [2.203, 3.553, 6.413], [0.196, 9.522, 7.532], [6.27, 3.27, 6.254], [4.989, 9.603, 8.246], [3.57, 0.169, 12.041], [9.394, 0.018, 7.446], [8.956, 1.637, 10.658], [4.636, 4.516, 9.914], [2.123, 1.965, 6.108], [4.922, 8.259, 12.011], [3.15, 2.629, 18.788], [4.948, 9.849, 12.347], [6.756, 10.362, 6.531], [8.835, 9.25, 5.262], [3.66, 7.624, 12.84], [9.035, 8.585, 11.867], [10.26, 2.956, 8.904], [2.582, 0.539, 6.696], [6.294, 7.138, 6.753], [3.27, 10.381, 10.477], [7.734, 7.048, 6.072], [5.926, 5.46, 10.123], [8.255, 4.112, 10.094], [7.284, 5.081, 10.9], [8.082, 6.492, 10.986], [1.689, 7.196, 11.397], [0.228, 2.717, 12.408], [10.331, 5.324, 7.684], [4.777, 3.236, 10.902], [0.773, 5.091, 10.125], [8.775, 2.743, 9.46], [3.729, 1.632, 12.657], [3.7, 4.014, 6.005], [5.798, 8.597, 9.26], [3.148, 8.735, 15.648], [1.329, 7.565, 22.875], [4.827, 0.882, 24.403], [-0.421, 1.195, 22.576], [4.826, 3.689, 24.341], [6.584, 5.351, 18.64], [8.33, 2.315, 22.87], [4.763, 1.285, 19.238], [4.147, 1.708, 15.978], [1.327, 0.882, 24.398], [3.063, 3.994, 20.253], [1.392, 1.268, 16.792], [4.83, 8.942, 24.349], [4.83, 7.566, 22.88], [3.104, 7.854, 18.861], [8.305, 10.311, 20.24], [3.08, 10.231, 23.974], [1.339, 7.834, 20.722], [-0.419, 10.233, 23.972], [-0.247, 10.516, 18.678], [3.078, 1.196, 22.583], [8.329, 6.13, 24.4], [4.824, 6.128, 24.403], [6.583, 8.974, 22.398], [1.379, 1.297, 18.987], [-0.421, 6.448, 22.581], [8.35, 1.159, 18.663], [6.943, 4.429, 12.334], [1.327, 6.129, 24.396], [3.078, 6.449, 22.58], [1.325, 3.689, 24.336], [6.578, 6.45, 22.588], [3.129, 10.613, 18.754], [3.072, 3.719, 22.386], [-0.424, 4.978, 23.965], [6.487, 2.563, 18.686], [-0.422, 8.969, 22.395], [4.694, 6.634, 16.825], [10.016, 3.828, 20.239], [3.075, 4.979, 23.967], [4.828, 2.315, 22.874], [8.304, 2.593, 20.69], [1.299, 2.565, 20.662], [6.58, 10.232, 23.979], [4.852, 2.592, 20.767], [1.328, 2.314, 22.867], [6.552, 9.215, 20.251], [1.332, 8.94, 24.344], [8.328, 3.691, 24.339], [-0.426, 3.72, 22.382], [1.435, 6.6, 19.05], [3.076, 9.25, 20.31], [8.292, 6.581, 19.051], [4.817, 10.368, 20.685], [6.577, 3.723, 22.388], [6.579, 1.2, 22.589], [8.33, 8.941, 24.352], [9.951, 5.202, 18.53], [1.351, 10.369, 20.532], [6.577, 4.98, 23.972], [6.624, 3.925, 20.245], [-0.395, 9.227, 20.279], [8.284, 7.812, 20.702], [8.334, 0.883, 24.4], [4.829, 6.552, 19.044], [3.122, 5.365, 18.707], [4.911, 7.814, 20.686], [4.815, 3.956, 13.922], [4.86, 5.078, 20.47], [3.088, 8.973, 22.393], [6.652, 7.886, 18.642], [8.33, 7.568, 22.88], [6.266, 9.51, 16.36], [9.856, 4.735, 16.588], [6.271, 10.534, 18.647], [-0.412, 7.782, 18.815], [8.256, 0.378, 16.915], [8.351, 5.129, 20.452], [6.435, 7.778, 12.432], [3.073, 6.914, 15.837], [10.026, 2.529, 18.672], [2.332, 9.8, 12.653], [8.21, 3.981, 16.198], [-0.073, 9.182, 16.51], [0.653, 8.269, 13.481], [1.243, 5.076, 20.378], [8.23, 6.143, 14.057], [5.476, 2.844, 12.665], [5.608, 3.884, 16.553], [2.473, 1.356, 15.276], [1.51, 6.797, 16.922], [9.053, 6.472, 16.485]]}, "run_times": ["melt and quench of 2 cells with the learned potential PET-MAD, 64 runs (164 atoms): 2,436 to 5,922 s each on 4 vCPUs (AMD EPYC, Intel Xeon).", "r²SCAN relaxation, 127 runs (164 atoms): 134 to 1,048 s each on 16 vCPUs (AMD EPYC, Intel Xeon).", "HSE06 single point, 4 runs (164 atoms): 400 to 877 s each on 16 vCPUs (AMD EPYC, Intel Xeon)."]}